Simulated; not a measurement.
{"formula": "Pd6AlSb2", "space_group": "P-62m", "property": "optical response and colour of a metal", "method": {"name": "r²SCAN", "program": "dft", "known_error": "In our tests on 21 metals, its reflectance near 633 nm missed the measured one by 4 percentage points in the median, but by 19 to 28 in copper, TiN and AuAl₂, and in an earlier test by 38 in VN."}, "notes": ["The spectrum is that of independent particles, without local fields or spin–orbit coupling. The free electrons' damping isn't calculated, but taken as 0.1 eV. The transitions between bands are smeared by 0.1 eV, and their lifetimes, which would smooth peaks and dips, are left out.", "A reflectance is a flat surface's at normal incidence, and the colour is that of its mirror reflection in daylight. They and ε are means over polarisations. The film is free-standing and has that mean ε, and the sunlight is AM1.5G. The sphere is far smaller than the wavelength, and a value for a range is a mean over photon energy.", "The lowest plasmon is taken as the first energy at which ε₁ rises through zero with an ε₂ under 2, or under 5 if that zero is sharp. The strongest peak of energy loss can lie far higher. Over 8 eV ε₁ often grazes zero, so the plasmon can be many eV wide, and another zero could have counted. Its energy hasn't been tested against measurement."], "structure": {"cell": {"a": 7.04, "c": 3.447}, "sites": [["Pd", "3f", 0.3779, 0, 0], ["Pd", "3g", 0.7415, 0, 0.5], ["Al", "1a", 0, 0, 0], ["Sb", "2d", "1/3", "2/3", 0.5]], "relaxed_in": "r²SCAN", "starting_structure": "a calculated one from the Alexandria database"}, "values": {"unscreened_plasma_energy_of_free_electrons_eV": 3.86, "least_unscreened_plasma_energy_over_polarisations_eV": 3.79, "polarisation_of_plasmon_and_onset": "none, as they are those of the mean ε", "lowest_plasmon_eV": 14.96, "interband_onset_eV": null, "reflectance_percent": {"450 nm": 53, "550 nm": 61, "633 nm": 59, "650 nm": 58}, "permittivity_at_633_nm": {"ε1": -0.33, "ε2": 26}, "interband_ε2": {"0.5 eV": 50, "0.75 eV": 45, "1 eV": 37, "1.25 eV": 23, "1.5 eV": 28, "2 eV": 26, "3 eV": 11, "5 eV": 7.0}, "plasmonic_quality_−ε1/ε2_at_633_nm": 0.01, "colour_CIELAB": {"L*": 82, "a*": -3, "b*": 6, "C*": 6}, "sunlight_absorbed_by_an_opaque_piece_percent": 41, "daylight_through_a_10_nm_film_percent": 20, "width_of_hyperbolic_range_eV": 0.0, "absorption_of_a_small_sphere_in_water_um2_per_um3": {"400 to 700 nm": 17, "700 to 1350 nm": 4.9}, "mean_interband_ε2_from_800_to_2500_nm": 35}, "ground_state": {"method": "r²SCAN", "program": "dft", "energy_above_hull_meV_per_atom": 0, "magnetic_order": "none"}, "notes_on_the_results": {"notes": ["The free electrons' plasma energy is 3.86 eV (3.8 across c and 4.0 along c). The mean ε₁ first rises through zero at 1.23 eV, but with an ε₂ of 24 that is too damped to count as a plasmon. The lowest zero that is sharp, or has little loss, is the plasmon at 14.96 eV.", "The mean ε₂ of the transitions between bands is already over 1 at 0.3 eV, the lowest energy that is looked at, so no onset is given. A clear window, in which it stays under 1 just above the plasmon, is looked for only where the plasmon lies under 5 eV.", "At 633 nm, by axis, ε is 2.4 + 28i across c and −5.7 + 23i along c. Depending on the polarisation, it reflects 58% across c and 61% along c, a contrast of 3 points.", "The absorption of a small sphere of it in water has no strong, clear peak between 0.5 and 5 eV, but rises to 65 μm² per μm³ by 5 eV. The sphere's plasmon needs ε₁ near −3.5 and a small ε₂.", "From 1.49 eV to 2.06 eV, ε₁ is negative for one polarisation and positive for another, and that is the widest of several such stretches. But to count as hyperbolic it has to be larger in size than ε₂ in both, and no such range is 0.05 eV wide. Within that stretch it comes nearest at 1.76 eV, where ε is 7.3 + 25i across c and −5.8 + 25i along c."]}, "run_times": {"this_property": ["r²SCAN single point with independent-particle optics (9 atoms, 468 k-points, 147 bands, k·p interpolation between the k-points): 1.7 min on 4 vCPUs (AMD EPYC)."]}}